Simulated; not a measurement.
{"formula": "Sc5Si2As", "space_group": "I4/mcm", "property": "magnetic moments under pressure", "method": {"name": "r²SCAN, from cells of slightly less and more volume with the shape and atoms relaxed, at 0 K", "program": "dft", "known_error": "In our tests of r²SCAN on three strongly magnetic metals, the net moment's fall with pressure was within 12% of the measured one in two of them, but three times too small in YFe₂, and in 29 crystals whose d ln m/d ln V was 1 or more, another meta-GGA found no magnetic order in half, and typically differed by a factor of two in the rest."}, "notes": ["The remaining notes are on the crystal's structure and ground state.", "r²SCAN can give a metal moments that are too large, or that the real one lacks, and can choose the wrong order."], "structure": {"cell": {"a": 7.024, "c": 12.686}, "sites": [["Sc", "4c", 0, 0, 0], ["Sc", "16l", 0.1668, 0.6668, 0.1456], ["Si", "8h", 0.3709, 0.8709, 0], ["As", "4a", 0, 0, 0.25]], "relaxed_in": "r²SCAN", "starting_structure": "a calculated one from the Alexandria database"}, "values": {"log_moment_slope_with_log_volume": 0.85, "hydrostatic_bulk_modulus_GPa": 87.7}, "ground_state": {"method": "r²SCAN", "program": "dft", "energy_above_hull_meV_per_atom": 67, "magnetic_order": "ferromagnetic"}, "notes_on_the_results": {"notes": ["With 2% less and more volume (steps of 0.02 in ln V), and the shape and atoms relaxed, in the same magnetic order, the pressure changes by +1.81 and −1.70 GPa, which is a bulk modulus of 87.7 GPa. Each 1% of volume changes a by 0.26% and c by 0.49%.", "The integral of the spin density's size, which is 0.33 μB per atom, changes by −1.77% when squeezed and by +1.64% when stretched, so d ln m/d ln V is 0.85. The net moment changes by −0.033 and +0.027 μB per formula unit."]}, "run_times": {"this_property": ["r²SCAN relaxation in a fixed cell, 7 runs (16 atoms, 288 k-points, spin-polarised): from 25 s (1 step) to 73 s (3 steps) on 16 vCPUs (Intel Xeon), summing to 4.8 min."]}}